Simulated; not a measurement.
{"kind": "a ferroelectric domain wall's energy and its barrier to moving", "material": "ZrO₂", "phase": "the polar orthorhombic phase (Pca2₁), with its long axis a, its polar and spacer layers of oxygen stacked along b, and its polar axis c. Its non-polar parent is taken as the cubic fluorite", "condition": "a bulk crystal strained across its polar axis, by +2% in both directions, with c relaxed, as in a film", "wall": "180° wall on (010), with the tetragonal pattern kept and the polar layers shifted by half a cell", "domains": "B is A under the operation (a,−b,−c) about a cation's site of the cubic fluorite. The tetragonal pattern is the oxygen columns' alternating shift along a.", "route": "As the wall moves, each oxygen stays within its own tetrahedron of cations.", "method": "Plane-wave PAW DFT at 0 K, with no applied field and no zero-point energy, in our DFT code, whose builds are named with the runs below. The main method is r²SCAN+rVV10, on whose forces the structures were relaxed. The periodic cell has 132 sites and two walls, and is 57 Å long. Its first two vectors are the single domain's, and its third was free, under that domain's own stress, so that the energies are enthalpies. The two domains were joined at a plane and relaxed, from 1 start. The learned potential PET-MAD then relaxed 15 shaken or shifted copies of one wall, and DFT tried 1 of the other forms that it found. The step is a climbing elastic band of 7 images, on which one wall moves by 5.16 Å to its next like place, everywhere at once. PET-MAD relaxed 6 starting paths, and DFT 1 of them, with steps that the potential proposed. For those starts and steps, a rough term for long-range electric fields was added to the potential. All that was done again in r²SCAN and PBEsol, each from its own relaxed crystal. The values in LDA and HSE06 are single points on the main method's structures, stretched to each one's own lattice, which tend to agree better than separate relaxations would. Our DFT code's energies are on a 4×4×1 k-mesh through Γ, where the relaxations had it shifted, at a cutoff of 540 eV (510 in HSE06). Its search for lower electronic states was on for each of those points, which were closed shells, without spin. A real wall moves far more easily, by small nuclei and with the help of heat.", "numerical_checks": "In a few early wurtzites and PbTiO₃, VASP's wall energies and barriers on the same structures lay within 3% of these. In 19 walls a search three times as wide changed no energy by over 0.1%, and lowered no barrier by over 3.4 mJ/m² (7%). In short cells of 17 wurtzites and PbTiO₃ the RPA's wall energies lay 3 to 14% over r²SCAN's, and its barriers within 9%. In AgI, CuI and CuBr its energies were 25 to 290% higher, and its barriers up to 41%. In nine fluorites its energies lay within 3%, but for the Pbca wall's, which were about 10 mJ/m² (35 to 71%) lower, and its barriers were up to 54% higher. In longer cells GaN's values moved by under 1%, and the energy and barrier of PbTiO₃'s 90° wall by 1.5 and 11%.", "series": ["The 180° wall on (010), with the tetragonal pattern kept and the polar layers shifted by half a cell, moving so that each oxygen stays within its own tetrahedron of cations, in bulk ZrO₂ that is strained across its polar axis, changing the biaxial strain"], "lab_check": "No measured wall energy, barrier or binding energy was found for HfO₂ or ZrO₂, so these values are unchecked. Of the first twelve 180° walls calculated in Hf₀.₅Zr₀.₅O₂, the main method's lowest is the one that is locally Pbca, which is the one that has been imaged (PMC8814215). That is a weak test, since earlier calculations agree. A preprint's line scans find more La at two of HfO₂'s walls than in the domains (arXiv:2603.15041), and our mark, set beforehand, was that La paired with a vacancy binds by over 0.05 eV at more than half of the walls. It does so at four of the six that were calculated, one of them by only 0.07 eV, and the other two give no binding, since the vacancy hops. That too is weak, as it tests only a sign, and our rule for telling a hop was settled after those runs.", "wall_energy_mJ_per_m2": {"r²SCAN+rVV10": 217.4, "r²SCAN": 189.2, "PBEsol": 216.3, "LDA": 259.4, "HSE06": 182.3}, "barrier_to_one_step_mJ_per_m2": {"r²SCAN+rVV10": 39.2, "r²SCAN": 18.2, "PBEsol": 36.2, "LDA": 67.9, "HSE06": 7.8}, "agreement": "The methods agree on the sign of the wall's energy, and span 30% of the largest value. The methods agree on the sign of the barrier, and span 89% of the largest value.", "frame": "The wall lies in the xy plane, with the domain A above it and B below, and a step moves it upwards, so that B grows. From the non-polar parent, A's cations are shifted against its anions towards +x, and B's towards −x, and at a 90° wall both towards +z as well. A row is a line of atoms along x.", "in_r²SCAN+rVV10": {"single_domain": {"lattice_Å": {"a": 5.377, "b": 5.162, "c": 5.025}, "tensile_stress_GPa": {"a": 7.7, "b": 8.5, "c": 0.0}, "change_of_polarisation_as_the_wall_passes_by_Berry_phases_µC_per_cm2": 91.0}, "expansion_across_the_wall_pm": 8, "offset_of_A's_cation_lattice_from_B's_along_x_and_y_pm": [-7, 0], "rows_across_the_wall": {"columns": "element, height above the wall (Å), shift along x (Å) from the middle of its four cations in the cubic parent", "rows": ["O -6.5 0.001", "O -6.5 0.005", "O -3.9 0.422", "O -3.9 0.451", "O -1.3 -0.001", "O -1.3 -0.060", "O 1.3 0.001", "O 1.3 0.060", "O 3.9 -0.422", "O 3.9 -0.452", "O 6.5 -0.001", "O 6.5 -0.004"]}, "bonds_and_charges": {"about": "An ion's neighbours are the counter-ions within 1.27 times the mean of its three shortest bonds.", "in_a_domain": {"Zr": {"ions_by_number_of_neighbours": {"7": 4}, "shortest_mean_longest_bond_Å": [2.052, 2.181, 2.329], "least_and_most_Bader_charge": [2.69, 2.69]}, "O": {"least_and_most_Bader_charge": [-1.35, -1.34]}}, "within_2.9_Å_of_the_wall": {"Zr": {"ions_by_number_of_neighbours": {"7": 4, "8": 2}, "shortest_mean_longest_bond_Å": [2.048, 2.22, 2.492], "least_and_most_Bader_charge": [2.69, 2.69]}, "O": {"least_and_most_Bader_charge": [-1.36, -1.34]}}, "the_same_at_the_top_of_the_step": {"Zr": {"ions_by_number_of_neighbours": {"6": 2, "7": 4}, "shortest_mean_longest_bond_Å": [2.037, 2.173, 2.395], "least_and_most_Bader_charge": [2.69, 2.7]}, "O": {"least_and_most_Bader_charge": [-1.35, -1.33]}}}, "step": {"wall's_area_in_the_cell_Å2": 27.0, "images'_energies_meV": [0, 12, 39, 62, 66, 63, 40, 13, 0], "share_of_the_step's_dipole_by_formal_charges": [0.0, 0.12, 0.24, 0.37, 0.5, 0.62, 0.75, 0.88, 1.0], "furthest_move": "O, by 0.64 Å", "order": "The cell's 4 moving rows go together.", "field_that_would_tilt_every_image_below_the_start_to_first_order_MV_per_cm": 2.1}}, "in_r²SCAN": {"lattice_Å": {"a": 5.392, "b": 5.173, "c": 5.043}, "tensile_stress_GPa": {"a": 7.0, "b": 8.2, "c": 0.0}, "change_of_polarisation_as_the_wall_passes_by_Berry_phases_µC_per_cm2": 84.7}, "in_PBEsol": {"lattice_Å": {"a": 5.362, "b": 5.151, "c": 5.01}, "tensile_stress_GPa": {"a": 7.5, "b": 8.2, "c": 0.0}, "change_of_polarisation_as_the_wall_passes_by_Berry_phases_µC_per_cm2": 93.1}, "band_edges": {"about": "On the k-mesh, with the potentials lined up in the middles of the domains.", "r²SCAN+rVV10": {"gap_of_a_single_domain_eV": 4.395, "gap_of_the_cell_with_walls_eV": 4.4, "shifts_of_its_valence_and_conduction_edges_eV": [0.01, 0.01]}, "HSE06": {"gap_of_a_single_domain_eV": 5.522, "gap_of_the_cell_with_walls_eV": 5.524, "shifts_of_its_valence_and_conduction_edges_eV": [0.01, 0.01]}}, "structure_in_r²SCAN+rVV10": {"about": "The atoms within 5.5 Å of the plane where the domains were joined, in Å.", "cell": [[5.025, 0.0, 0.0], [0.0, 5.377, 0.0], [0.0, -0.001, 56.938]], "atoms": ["Zr 0.031 0.146 -5.256", "Zr 2.543 2.544 -5.257", "O 1.728 0.787 -4.164", "O 4.241 1.903 -4.164", "O 1.757 3.460 -3.617", "O 4.269 4.607 -3.617", "Zr 0.069 2.820 -2.543", "Zr 2.581 -0.130 -2.543", "O 1.291 1.617 -1.323", "O 3.803 1.073 -1.322", "O 1.233 4.337 -1.256", "O 3.745 3.729 -1.256", "Zr 0.003 0.059 0.007", "Zr 2.516 2.630 0.006", "O 1.228 1.072 1.337", "O 3.741 1.616 1.336", "O 1.286 3.729 1.269", "O 3.799 4.336 1.269", "Zr -0.062 2.819 2.556", "Zr 2.450 -0.131 2.557", "O 0.791 1.902 4.178", "O 3.303 0.786 4.178", "O 0.762 4.606 3.630", "O 3.274 3.458 3.630", "Zr -0.023 0.145 5.270", "Zr 2.489 2.543 5.270"]}, "run_times": ["r²SCAN+rVV10 relaxation of the unit cell in our DFT code, with starts or steps proposed by the learned potential PET-MAD, and its Berry phases, 2 runs (12 atoms): 42 to 110 s each on 8 vCPUs (AMD EPYC).", "r²SCAN+rVV10 relaxations and elastic bands of a clean wall in our DFT code, with starts or steps proposed by the learned potential PET-MAD and a rough term for long-range fields (132 atoms): 2,411 s on 16 vCPUs (AMD EPYC).", "r²SCAN+rVV10 single points in our DFT code, with a search for lower electronic states (132 atoms): 933 s on 16 vCPUs (AMD EPYC).", "LDA relaxation of the unit cell in our DFT code, with starts or steps proposed by the learned potential PET-MAD, and its Berry phases, 2 runs (12 atoms): 42 to 56 s each on 8 vCPUs (AMD EPYC).", "LDA single points in our DFT code, with a search for lower electronic states (132 atoms): 162 s on 16 vCPUs (AMD EPYC).", "HSE06 relaxation of the unit cell in our DFT code, with starts or steps proposed by the learned potential PET-MAD, 2 runs (12 atoms): 51 to 61 s each on 8 vCPUs (AMD EPYC).", "HSE06 single points in our DFT code, with a search for lower electronic states (132 atoms): 99 s on one H200.", "r²SCAN relaxation of the unit cell in our DFT code, with starts or steps proposed by the learned potential PET-MAD, and its Berry phases, 2 runs (12 atoms): 49 to 111 s each on 8 vCPUs (AMD EPYC).", "r²SCAN relaxations and elastic bands of a clean wall in our DFT code, with starts or steps proposed by the learned potential PET-MAD and a rough term for long-range fields (132 atoms): 4,801 s on 16 vCPUs (Intel Xeon).", "r²SCAN single points in our DFT code, with a search for lower electronic states (132 atoms): 563 s on 16 vCPUs (AMD EPYC).", "PBEsol relaxation of the unit cell in our DFT code, with starts or steps proposed by the learned potential PET-MAD, and its Berry phases, 2 runs (12 atoms): 51 to 57 s each on 8 vCPUs (AMD EPYC).", "PBEsol relaxations and elastic bands of a clean wall in our DFT code, with starts or steps proposed by the learned potential PET-MAD and a rough term for long-range fields (132 atoms): 2,779 s on 16 vCPUs (Intel Xeon).", "PBEsol single points in our DFT code, with a search for lower electronic states (132 atoms): 155 s on 16 vCPUs (AMD EPYC)."]}